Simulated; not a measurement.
{"formula": "W2Ni6Ru", "space_group": "C2/m", "property": "relaxed structure and formation energy", "method": {"name": "r²SCAN", "program": "dft", "known_error": "On alloys and other crystals with few anions or none in our tests, it missed measured formation enthalpies by 0.05 eV per atom and volumes by 1.5% on average. Its competing phases and elements may have used any of our builds. Put on one zero, their energies agreed within 0.13 meV per atom in nine of ten, but about one magnetic run in fifty ended in another state."}, "notes": ["A learned potential took the relaxation's first steps, and DFT finished it. No distortion of lower symmetry was looked for, except any that an order of spins or orbitals brings, so the crystal may be unstable against one.", "The values with spin–orbit coupling rest on a further run, with no atom moved. All the others leave it out.", "The hull is built from a list of measured and predicted phases of these elements, in the same method. Most of those were relaxed by a learned potential and then loosely by DFT, which in a few left the potential's cell as it was.", "In our tests the cohesive energies of 22 transition metals missed by 0.4 eV per atom on average, and a compound carries its elements' errors in proportion.", "The states at the Fermi level are averaged over about 0.1 eV.", "A label such as Ni1 counts that element's sites, in the structure's order.", "The formation energy is relative to bcc W, ferromagnetic fcc Ni and hcp Ru.", "Our list of phases has no other structure of this formula, so none was compared."], "structure": {"cell": {"a": 10.818, "b": 3.628, "c": 5.777, "beta": 108.2}, "sites": [["W", "4i", 0.4385, 0, 0.6731], ["Ni", "4i", 0.1111, 0, 0.6653], ["Ni", "4i", 0.225, 0, 0.3378], ["Ni", "4i", 0.3298, 0, 0.0013], ["Ru", "2a", 0, 0, 0]], "relaxed_in": "r²SCAN", "before_relaxation": {"source": "a calculated one from the Alexandria database", "space_group": "C2/m", "cell": {"a": 10.962, "b": 3.669, "c": 5.835, "beta": 108.31}, "sites": [["W", "4i", 0.4386, 0, 0.6728], ["Ni", "4i", 0.1105, 0, 0.6647], ["Ni", "4i", 0.2247, 0, 0.3376], ["Ni", "4i", 0.3303, 0, 0.0013], ["Ru", "2a", 0, 0, 0]]}}, "values": {"formation_energy_eV_per_atom": 0.016, "energy_above_hull_meV_per_atom": 80, "cohesive_energy_eV_per_atom": 5.56, "band_gap_eV": 0.0, "states_at_fermi_level_per_eV_per_atom": 0.75, "unenhanced_sommerfeld_coefficient_mJ_per_K2_per_mol_of_atoms": 1.76, "density_g_per_cm3": 12.66, "volume_Å3_per_atom": 11.97, "magnetic_order": "none", "formation_energy_with_spin_orbit_eV_per_atom": 0.021, "band_gap_with_spin_orbit_eV": 0.0, "states_at_fermi_level_with_spin_orbit_per_eV_per_atom": 0.75, "dimensions_of_bonding": 3, "is_polar": false, "nearest_neighbours_Å": {"Ni–Ni": 2.5, "W–Ni": 2.51, "W–Ru": 2.55}, "neighbours": {"W": "9 Ni at 2.51 to 2.62 Å, 2 Ru at 2.55 Å and 1 W at 2.73 Å [cuboctahedron]", "Ni1": "7 Ni at 2.54 to 2.58 Å, 1 Ru at 2.58 Å and 4 W (2 at 2.60 and 2 at 2.61 Å) [cuboctahedron]", "Ni2": "3 W (1 at 2.51 and 2 at 2.52 Å), 8 Ni (5 at 2.54, 1 at 2.56 and 2 at 2.60 Å) and 1 Ru at 2.60 Å [cuboctahedron]", "Ni3": "8 Ni at 2.50 to 2.60 Å, 2 W at 2.52 and 2.62 Å and 2 Ru at 2.59 Å [cuboctahedron]", "Ru": "4 W at 2.55 Å and 8 Ni (2 at 2.58, 4 at 2.59 and 2 at 2.60 Å) [cuboctahedron]"}, "shortest_distances_of_other_pairs_Å": {"Ru–Ru": 3.63}, "lowest_mixture_of_other_formulas": [{"formula": "WNi3", "space_group": "Pmmn", "share_of_atoms": 0.479, "formation_energy_eV_per_atom": -0.068, "structure_is_by_analogy": true}, {"formula": "WNi4", "space_group": "I4/m", "share_of_atoms": 0.385, "formation_energy_eV_per_atom": -0.061, "structure_is_from": "the Materials Project"}, {"formula": "W3Ru13", "space_group": "P-6m2", "share_of_atoms": 0.137, "formation_energy_eV_per_atom": -0.052, "structure_is_from": "our own calculations"}], "energy_above_that_mixture_meV_per_atom": 80}, "notes_on_the_results": {"notes": ["No lower state came from starting with parallel or opposed spins."]}, "run_times": {"relaxation_and_ground_state": ["The learned potential PET-OMat, first guess at the structure, which DFT may not use (9 atoms): 10 s on 4 vCPUs (AMD EPYC).", "r²SCAN single point, 11 runs (9 atoms): from 12 s (100 k-points, spin-polarised) to 54 s (288 k-points, spin-polarised, light settings) on 4 vCPUs, summing to 6.7 min.", "r²SCAN single point (9 atoms, 972 k-points): 8 s on 16 vCPUs (AMD EPYC).", "r²SCAN relaxation (9 atoms, 360 k-points, 5 steps): 9 s on 16 vCPUs (Intel Xeon).", "r²SCAN single point with band energies (9 atoms, 432 k-points, bands at 551 k-points): 14 s on 16 vCPUs (Intel Xeon).", "r²SCAN single point with density of states (9 atoms, 225 k-points, 1,800-point k-mesh for the density of states): 13 s on 16 vCPUs (Intel Xeon).", "r²SCAN+SOC single point with density of states (9 atoms, 225 k-points, 1,800-point k-mesh for the density of states): 44 s on 16 vCPUs (Intel Xeon).", "Together these used 51 vCPU-minutes."]}}